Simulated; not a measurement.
{"formula": "V6SiSb", "space_group": "Pm-3", "property": "surface energy and work function", "of": {"face": "(1 1 1)", "terminations": ["3 V, with Sb at 0.65 Å beneath it as cut", "Si, with 3 V at 0.73 Å beneath it as cut"]}, "method": {"name": "r²SCAN on a slab", "program": "dft", "known_error": "In our r²SCAN tests, work functions were 0.2 eV too low on average and up to 0.7 (37 faces of 16 crystals), and five elements' mean surface energies within 21% of measurement; compounds' are untested."}, "notes": ["The surface stress is rough: in our test on one face of a metal, it went from 0.8 to 1.9 N/m with the mesh and the thickness.", "The cut breaks 37.6 V–V (2.53 to 2.94 Å), 15.0 V–Sb (2.71 Å) and 15.0 V–Si (2.65 Å) bonds per nm², for the two new faces together.", "The slab's two sides differ, so its energy and stress are their means, and any pair of numbers is in the order of the terminations.", "The slab is bare and stoichiometric. A learned potential (PET-OMat) chose its cut and starting positions, from which r²SCAN relaxed it, with its middle held. A reconstruction may have been missed, and no other thickness was tried.", "The values leave out spin–orbit coupling."], "values": {"mean_surface_energy_J_per_m2": 2.33, "work_function_eV": [3.84, 4.16], "mean_tensile_surface_stress_averaged_over_directions_N_per_m": 0.7, "outer_atoms_move_out_from_slab_middle_A": [{"V": -0.15}, {"Si": -0.36}]}, "structure": {"cell": {"a": 4.799}, "sites": [["V", "6f", 0.2365, 0, 0.5], ["Si", "1a", 0, 0, 0], ["Sb", "1b", 0.5, 0.5, 0.5]], "relaxed_in": "r²SCAN", "starting_structure": "a calculated one, made by putting other elements into a structure from the Materials Project or the Crystallography Open Database and relaxing it with the learned potential PET-OMat", "slab": {"atoms": 32, "thickness_A": 11.1, "surface_cell": {"a": 6.79, "b": 6.79, "gamma": 60.0}}}, "ground_state": {"method": "r²SCAN", "program": "dft", "energy_above_hull_meV_per_atom": 25, "magnetic_order": "none"}, "notes_on_the_results": {"notes": ["Another cut of this face gives 2.31 J/m²."]}, "run_times": {"this_property": ["The learned potential PET-OMat, first guess at the structure, which DFT may not use (8 atoms): 9 s on 4 vCPUs (Intel Xeon).", "The learned potential PET-OMat, screening and relaxations of candidate slabs, 3 runs (at most 112 atoms): from 54 s (1 face) to 2.6 min (8 faces) on 16 vCPUs, summing to 4.6 min.", "r²SCAN relaxation in a fixed cell, 6 runs (cell with vacuum): from 21 s (32 atoms, 36 k-points, 5 steps) to 3.0 min (64 atoms, 24 k-points, 12 steps) on 16 vCPUs, summing to 8.8 min.", "r²SCAN single point, 8 runs: from 23 s (16 atoms, 960 k-points) to 4.2 min (64 atoms, 40 k-points, cell with vacuum) on 16 vCPUs, summing to 9.3 min.", "r²SCAN single point, 3 runs (8 atoms): from 65 s (1,536 k-points) to 2.6 min (1,920 k-points) on 4 vCPUs (Intel Xeon), summing to 5.3 min.", "Together these used 6.4 vCPU-hours.", "These runs were for 6 cuts of its faces together."]}}